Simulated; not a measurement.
{"formula": "Zn4Se3S", "space_group": "R3m", "property": "orbital make-up of the electronic states", "method": {"name": "r²SCAN, with Löwdin's projections of the states", "program": "our DFT code", "known_error": "In our tests on 61 crystals, our DFT code and VASP agreed within 0.05 eV on a centre and 1 point on a share nine times in ten, but another choice of orbitals often changes a share by 10 to 60% of itself, and typically moves a centre by 0.1 eV, or by 0.3 for an early metal's d and 0.7 for a metal's p."}, "notes": ["Our DFT code projects the states on free atoms' orbitals, made orthogonal by Löwdin's method, and our own script averages over energy, so counts and shares are approximate.", "A shell's centre is the mean energy of the middle 80% of its filled states, over all its element's atoms, and its marks are the means around their 10% and 90% points. Its count includes its share of the bonds, so a formally empty shell has one too.", "In our tests against measurement (in arXiv:1505.05245 and arXiv:2007.11150), r²SCAN put the d states of Zn and Cd 1.6 to 3.2 eV too high.", "Energies are from the valence-band top, and states are counted down to −17 eV. A shell may have gaps between its marks, so its centre is a mean and needn't be a level. Weight in a distant band can pull a mark far out, and the centre too.", "The shares of the highest filled and the lowest empty state are means over any states that are degenerate with them. Those within 0.3 eV can differ, since a flatter band nearby can outweigh that state.", "These states are calculated without spin–orbit coupling, which would split Se 4p.", "The remaining notes are on the crystal's structure and ground state.", "The gap in r²SCAN is typically 20 to 30% too narrow, by our tests."], "caution": "Some of these results are doubtful; see the notes after them.", "values": {"filled_shells": {"Zn 3d": {"electrons_per_atom": 10.0, "centre_eV": -6.44, "lower_mark_eV": -6.7, "upper_mark_eV": -5.8}, "Se 4p": {"electrons_per_atom": 5.2, "centre_eV": -2.5, "lower_mark_eV": -5.5, "upper_mark_eV": -0.8}, "S 3p": {"electrons_per_atom": 5.2, "centre_eV": -2.96, "lower_mark_eV": -5.9, "upper_mark_eV": -1.3}}, "shares_within_0.3_eV_of_the_valence_band_top_percent": {"Se 4p": 83, "Zn 3d": 7, "S 3p": 7, "the rest": 3}, "shares_within_0.3_eV_of_the_conduction_band_bottom_percent": {"Se 4p": 5, "S 3p": 2, "the rest": 93}, "shares_of_the_highest_filled_state_percent": {"Se 4p": 86, "Zn 3d": 7, "S 3p": 4, "the rest": 2}, "shares_of_the_lowest_empty_state_percent": {"the rest": 100}}, "structure": {"cell": {"a": 3.957, "c": 38.791}, "sites": [["Zn", "3a", 0, 0, 0], ["Zn", "3a", 0, 0, 0.2482], ["Zn", "3a", 0, 0, 0.4966], ["Zn", "3a", 0, 0, 0.7448], ["Se", "3a", 0, 0, 0.3114], ["Se", "3a", 0, 0, 0.5598], ["Se", "3a", 0, 0, 0.8082], ["S", "3a", 0, 0, 0.0602]], "relaxed_in": "r²SCAN", "starting_structure": "a calculated one from the Alexandria database"}, "ground_state": {"method": "r²SCAN", "program": "our DFT code", "energy_above_hull_meV_per_atom": 9, "magnetic_order": "none"}, "notes_on_the_results": {"notes": ["The rest of the states lies in shells that aren't named, such as most elements' outer s, or in no orbital, as between the atoms. At the conduction-band bottom it is so large that the named shells are a poor description. Most metals' empty p shells aren't projected on, so their neighbours' counts and shares take in part of that weight."]}, "run_times": {"this_property": ["Our DFT code, r²SCAN single point with density of states (8 atoms, 8×8×8 k-mesh, 16×16×16 k-mesh for the density of states): 24 s on 16 vCPUs (AMD EPYC)."]}}